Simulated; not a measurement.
{"formula": "FeGaCl6", "space_group": "Cm", "property": "band gap", "method": {"name": "HSE06, without phonons or spin–orbit coupling", "program": "dft", "known_error": "In our tests on 44 magnetic insulators of 3d metals, HSE06 missed the measured gap, mostly an edge of absorption, by 0.7 eV on average, and was usually too wide."}, "notes": ["Whether the gap is direct is judged in the zone of the magnetic cell, which is twice as large as the crystal's primitive cell and folds its bands.", "Excitations within a partly filled d shell can absorb light far below this gap.", "The remaining notes are on the crystal's structure and ground state.", "r²SCAN+U+rVV10 can choose the wrong magnetic order, or give one to a crystal that really has none."], "structure": {"cell": {"a": 11.925, "b": 6.742, "c": 6.931, "beta": 125.12}, "sites": [["Fe", "2a", 0, 0, 0], ["Ga", "2a", 0.3164, 0, 0.4648], ["Cl", "2a", 0.3563, 0, 0.8063], ["Cl", "2a", 0.4774, 0, 0.4211], ["Cl", "2a", 0.8252, 0, 0.0115], ["Cl", "2a", 0.9695, 0, 0.6619], ["Cl", "4b", 0.1598, 0.243, 0.2415]], "relaxed_in": "r²SCAN+U+rVV10 (U = 2.5 eV on Fe)", "starting_structure": "a calculated one from the Open Quantum Materials Database"}, "values": {"band_gap_eV": 3.37, "gap_type": "direct", "least_direct_gap_eV": 3.37, "sizes_of_the_largest_moments_within_atomic_spheres_μB": {"Fe": 3.89, "Cl": 0.2}}, "ground_state": {"method": "r²SCAN+U+rVV10", "program": "dft", "energy_above_hull_meV_per_atom": 56, "band_gap_eV": 2.52, "magnetic_order": "antiferromagnetic"}, "run_times": {"this_property": ["HSE06 single point with band energies (16 atoms, 18 k-points, bands at 6 k-points, spin-polarised): 35 s on 16 vCPUs (AMD EPYC)."]}}